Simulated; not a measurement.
{"property": "migration barrier of a dopant or an impurity", "host": "Cu2O", "host_structure": "cuprite", "guest": "Mn", "defect": "interstitial Mn", "charge": 1, "unpaired_electrons": 4, "choice_of_charge": "A rough first look in r²SCAN tried the charges +3, +2, +1 and 0, and set aside +3 and 0, for which it had no lowest form that held its carriers. This one was taken as the lowest of the rest over part of the gap. It needn't be the stable one at a given Fermi level.", "definition": "The highest point of the lowest path that was found on which the guest can travel without end in at least one direction, counted from the defect's lowest form (a form is a relaxed local minimum), at a fixed charge and spin. As for diffusion in equilibrium, the path needn't pass through that form, though a guest that starts there has to get out of it first. The guest may take a host atom's site while that atom stays beside it (within 3.3 Å for the lowest form, unless the path has a lower one, and about 4.7 Å on the way, or 0.3 Å more in the larger cell). It leaves out the energy to form the defect, and any trapping at others.", "method": "Plane-wave PAW DFT in our DFT code, on the host's r²SCAN lattice, with the supercell fixed and all atoms free. Forms were relaxed from many starts and joined by climbing-image elastic bands, in r²SCAN at 420 eV, in 96 sites with one mean-value k-point. The search then went on from its low forms and hops in 192 sites with one mean-value k-point. In all it took 350 relaxations and 260 bands in r²SCAN. r²SCAN's barrier is from single points on the deciding structures, at 520 eV with 2×2×2 k-points. HSE06's adds to each of those the change from r²SCAN to HSE06 in the 96-site cell, where both relaxed the forms and the bands. HSE06 had no search of its own. The number of unpaired electrons was held, and a path on which it changes could be lower. A charged cell has a uniform background, and no correction, which would nearly cancel in a barrier. There is no zero-point, thermal, spin–orbit or added dispersion term.", "known_errors": "Against measured barriers of interstitials, r²SCAN missed 13 in covalent semiconductors, mostly silicon, by 0.11 eV on average (at worst 0.75 too low); 5 of H, Li and He in TiO₂, SnO₂ and In₂O₃ by 0.42 eV on average (at worst 1.15 too low); and 10 loosely measured ones, most in nitrides, by 0.43 eV on average (at worst 1.15 too low). HSE06 did about as well. None was of a halogen or in HfO₂, ZrO₂ or Al₂O₃, and a measured barrier can include trapping or be along a harder direction. The search can miss a lower form or path. A second one, with other random starts and twice the effort, moved 3 of 97 barriers by over 0.1 eV. VASP, on the same structures, came within 0.02 eV of 18 r²SCAN barriers of closed-shell defects in hosts with a gap, on average, and 0.11 at worst.", "doubts": ["Some of these results are doubtful; see the notes after them."], "migration_barrier_eV": {"r2SCAN": 0.59, "HSE06": null}, "r2SCAN_barrier_is_for_travel": "in all three dimensions", "why_null": {"HSE06": "In the smaller cell the highest point of its hop was an end that had to be held in place, so HSE06's change wasn't taken at a saddle."}, "directions": {"about": "These are r²SCAN's as relaxed, and those by extent count from form A. Directions and planes are in the conventional cell, and stand for their equivalents, which together may span more dimensions than one path does. All but the lowest had a lighter search, and so are upper bounds.", "r2SCAN_barriers_by_extent_of_travel_eV": {"in all three dimensions": 0.57}}, "path": {"about": "Structures and energies here are r²SCAN's as relaxed, before the final single points, and energies count from form A. A letter stands for all of a form's copies by symmetry, and a hop may be taken either way. Up to five of the lowest forms are listed, with those on the path. Other atoms than those named may lie well off their sites.", "forms": {"A": {"r2SCAN_energy_eV": 0.0, "is": "Mn 0.7 Å from a site of Cu, with a displaced Cu atom 2.7 Å from it. Nearest to the guest are 2 O at 1.93 to 1.94 Å."}, "B": {"r2SCAN_energy_eV": 0.05, "is": "Mn 0.5 Å from a site of Cu, with a displaced Cu atom 2.3 Å from it. Nearest to the guest are 2 O at 1.90 to 1.91 Å and 1 Cu at 2.30 Å."}, "C": {"r2SCAN_energy_eV": 0.06, "is": "Mn 0.6 Å from a site of Cu, with a displaced Cu atom 2.8 Å from it. Nearest to the guest are 2 O at 1.89 to 1.97 Å."}, "D": {"r2SCAN_energy_eV": 0.07, "is": "Mn 0.5 Å from a site of Cu, with a displaced Cu atom 2.6 Å from it. Nearest to the guest are 2 O at 1.87 to 1.98 Å."}, "E": {"r2SCAN_energy_eV": 0.1, "is": "Mn on a site of Cu, with a displaced Cu atom 2.4 Å from it. Nearest to the guest are 2 O at 1.89 Å."}, "F": {"r2SCAN_energy_eV": 0.11, "is": "Mn 0.4 Å from a site of Cu, with a displaced Cu atom 2.7 Å from it. Nearest to the guest are 2 O at 1.91 to 1.93 Å."}, "G": {"r2SCAN_energy_eV": 0.45, "is": "Mn between the sites. Nearest to the guest are 4 O at 2.12 to 2.13 Å and 2 Cu at 2.58 Å."}}, "hops": [{"hop": 1, "between": ["F", "A"], "largest_moves": "Cu by 1.2 Å, Cu by 1.1 Å, O by 1.0 Å and Mn by 0.6 Å", "r2SCAN_energies_along_it_eV": [0.11, 0.18, 0.14, 0.14, 0.08, 0.0]}, {"hop": 2, "between": ["B", "F"], "largest_moves": "Cu by 2.6 Å and Mn by 0.7 Å", "r2SCAN_energies_along_it_eV": [0.04, 0.08, 0.15, 0.23, 0.28, 0.23, 0.19, 0.12, 0.11]}, {"hop": 3, "between": ["B", "G"], "largest_moves": "Cu by 1.2 Å and Mn by 1.1 Å", "r2SCAN_energies_along_it_eV": [0.05, 0.11, 0.39, 0.57, 0.54, 0.49, 0.46], "is_the_highest": true}], "a_sequence_of_hops_that_repeats": [1, 2, 3, 3, 2, 1], "at_the_highest_saddle": "Nearest to the guest are 4 O at 2.01 to 2.32 Å and 1 Cu at 2.47 Å."}, "other_spins_with_energies_over_this_lowest_form": [{"unpaired_electrons": 6, "lowest_form_eV": {"r2SCAN": 0.02}, "top_of_its_path_eV": {"r2SCAN": 0.62}}], "r2SCAN_as_relaxed_by_sites_in_the_supercell_eV": {"96": 0.49, "192": 0.57}, "structures": {"about": "The cells are the host's r²SCAN ones. The atoms are those within 4.5 Å of the guest, in Å from it, as r²SCAN relaxed them. The saddle needn't lie beside the lowest form.", "space_group": "Pn-3m (224)", "conventional_cell_ang": [[4.246, 0.0, 0.0], [0.0, 4.246, 0.0], [0.0, 0.0, 4.246]], "supercell_ang": [[8.491, 8.491, 8.491], [-8.491, 8.491, -8.491], [-8.491, 8.491, 8.491]], "lowest_form": ["Mn 0.00 0.00 0.00", "O -1.31 -1.35 -0.44", "O 0.90 0.81 1.52", "Cu -1.06 1.86 -1.50", "Cu 1.24 1.65 -1.77", "Cu -0.22 -2.43 -1.47", "Cu 2.04 1.95 0.61", "Cu -2.47 -0.30 -1.49", "Cu 2.21 -0.62 -1.79", "Cu -0.55 0.10 -3.03", "Cu -2.42 1.96 0.76", "Cu 1.97 -2.45 0.64", "Cu -0.12 1.81 2.69", "Cu 1.93 -0.25 2.62", "Cu -2.33 -2.41 0.65", "O 3.08 -1.43 -0.40", "O 1.39 0.26 -3.19", "O -1.46 3.19 -0.21", "Cu -2.35 -0.34 2.79", "Cu -0.20 -2.44 2.78", "O -3.38 0.70 1.68", "O 0.86 -3.46 1.69", "Cu -0.17 4.09 0.72", "Cu 4.13 -0.32 0.63", "O -1.25 -1.36 3.83", "O 0.94 -3.42 -2.51", "O 3.21 3.00 -0.36", "O -3.59 0.79 -2.51"], "highest_saddle": ["Mn 0.00 0.00 0.00", "O -1.70 -1.01 0.36", "O 0.41 1.13 -1.70", "O 1.99 -1.01 0.08", "O 0.20 0.94 2.11", "Cu -0.93 -0.44 -2.24", "Cu 1.93 -0.02 1.83", "Cu -0.86 2.24 1.32", "Cu 1.18 -2.25 -1.07", "Cu -0.87 -2.25 1.43", "Cu 1.50 2.30 -0.80", "Cu -2.90 -0.01 1.32", "Cu 1.42 0.09 -2.92", "Cu 3.31 -0.06 -0.83", "Cu -0.78 -0.03 3.36", "Cu -2.69 -1.99 -0.88", "Cu -0.70 2.10 -2.84", "Cu -2.94 2.11 -0.91", "O -1.92 3.21 0.16", "Cu 3.18 -2.09 1.08", "Cu 1.23 1.99 3.28", "O 0.33 -3.26 2.40", "O 0.24 -3.48 -2.09", "O 2.56 3.23 0.37", "Cu -0.89 -2.55 -3.26", "Cu 1.38 -2.13 3.42", "Cu 3.53 2.03 1.38", "Cu -0.79 4.24 -0.87", "Cu -3.12 -0.12 -3.16"]}, "notes_on_the_results": {"doubts": ["In r²SCAN a form with the displaced host atom further from the guest, or the host further rearranged, lies up to 0.3 eV below the lowest compact form. It isn't the zero here, so the barrier may be too low by that much, or the defect may break up before it travels."]}, "warnings_in_any_run_including_those_set_aside": {"cutoff_below_recommended": "The cutoff of 420 eV is below the recommended 500 eV.", "changed_spin": "The magnetic moment of an atom or the cell changed by 0.2 Bohr magnetons between two SCF runs.", "neb_electronic_states": "The barrier may be based on energies from two different electronic states.", "neb_end_point": "The last end point has a residual force of 0.156 eV/Å, so the barrier from this end point is underestimated.", "barrier_in_doubt": "The path is highest at an end point, so it has no barrier, to the accuracy of force_tolerance.", "changed_orbitals": "An atom's p, d or f electrons moved to other orbitals or atoms between two SCF runs.", "gap_may_close": "At the first end point and image 1 and image 2 and image 3 and image 5 and the last end point: The band gap may be spurious or overestimated because this calculation uses exact exchange with too few k-points."}, "run_times": ["a first look at one charge, with several r²SCAN relaxations side by side, in our DFT code (97 atoms): 902 s on 16 vCPUs (AMD EPYC).", "a stretch of the search, which is many r²SCAN relaxations and elastic bands, in our DFT code, 20 runs (97 atoms): 1,613 to 7,934 s each on 16 vCPUs (AMD EPYC).", "r²SCAN single point, in our DFT code, 6 runs (97 atoms): 33 to 68 s each on 16 vCPUs (AMD EPYC).", "a stretch of the search, which is many r²SCAN relaxations and elastic bands, in our DFT code, 11 runs (193 atoms): 1,191 to 8,031 s each on 32 vCPUs (AMD EPYC, Intel Xeon).", "r²SCAN single point, at the higher cutoff and on the finer mesh, in our DFT code, 8 runs (193 atoms): 481 to 1,619 s each on 16 vCPUs (AMD EPYC, Intel Xeon).", "relaxations in r²SCAN and then in HSE06, in our DFT code, 6 runs (97 atoms): 312 to 1,096 s each on 16 vCPUs (AMD EPYC, Intel Xeon).", "elastic bands in r²SCAN and then in HSE06, with their ends' relaxations, in our DFT code, 2 runs (97 atoms): 1,879 to 4,866 s each on 16 vCPUs (AMD EPYC, Intel Xeon).", "HSE06 single point, in our DFT code, 2 runs (97 atoms): 189 to 266 s each on 16 vCPUs (AMD EPYC)."]}